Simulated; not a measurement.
{"formula": "Tl2WOF5", "space_group": "I4mm", "property": "refractive index and optical absorption", "method": {"name": "r²SCAN+U+rVV10 by independent particles, moved to HSE06's gap, without excitons, local fields, phonons or spin–orbit coupling", "program": "dft", "known_error": "We have no test on magnets, and in our tests on 54 other crystals with direct gaps over 1.2 eV, it missed the refractive index measured below the gap by 3% on average."}, "notes": ["In a magnet one shift for all transitions is crude, and those within an ion's own shell, which colour many such crystals, are missing. With Tl, spin–orbit coupling could lower the edge by anything from almost nothing to about 1.2 eV, and no value from this spectrum is corrected for that. If p, d or f levels of Tl and W form a band edge, spin–orbit coupling mixes them, which can brighten a weak or forbidden transition, though not one that parity forbids, and can shrink the spread between polarisations.", "Spin–orbit coupling, which is left out, may change the gap and this spectrum.", "The onsets share the error of HSE06's gap. In our one test on a magnet of a 4d or 5d metal HSE06's gap was about 2 eV wider than the measured one, and in 44 magnetic insulators of 3d metals it missed by 0.7 eV on average.", "Coordinates of k are in the reciprocal axes of the conventional cell.", "The remaining notes are on the crystal's structure and ground state.", "The magnetic orders were compared without spin–orbit coupling, which is strong on W, and can change which is lowest.", "r²SCAN+U+rVV10 can choose the wrong magnetic order, or give one to a crystal that really has none.", "A U can give moments to a compound with one d electron that really has none, as it does the metal SrVO₃, and VO₂, whose ions really pair."], "caution": "Some of these results are doubtful; see the notes after them.", "structure": {"cell": {"a": 5.986, "c": 8.796}, "sites": [["Tl", "4b", 0, 0.5, 0], ["W", "2a", 0, 0, 0.2528], ["O", "2a", 0, 0, 0.45], ["F", "2a", 0, 0, 0.0225], ["F", "8c", 0.2302, 0.2302, 0.2236]], "relaxed_in": "r²SCAN+U+rVV10 (U = 3 eV on W)", "starting_structure": "a calculated one from the Alexandria database"}, "values": {"refractive_index_at_long_wavelengths": 1.85, "electronic_permittivity": 3.41, "refractive_index_at_589_nm": 1.89, "refractive_index_at_589_nm_by_polarisation": {"across c": 1.85, "along c": 1.96}, "birefringence_at_long_wavelengths": 0.1, "birefringence_at_589_nm": 0.109, "abbe_number": 27, "onset_of_direct_absorption_at_1_per_μm_eV": 4.93, "onset_above_band_gap_eV": 2.1, "onset_of_direct_absorption_at_10_per_μm_eV": 5.15, "direct_absorption_at_589_nm_per_μm": 0, "efficiency_of_an_ideal_solar_cell_0.5_μm_thick_by_direct_absorption_percent": 0.7}, "ground_state": {"method": "r²SCAN+U+rVV10", "program": "dft", "energy_above_hull_meV_per_atom": 7, "magnetic_order": "ferromagnetic", "kind_of_order_is_decided_in_this_method": false}, "notes_on_the_results": {"notes": ["Every transition is moved up by 0.07 eV, which makes the least direct gap 2.98 eV, as in HSE06. The band gap in HSE06 is 2.83 eV, and without phonons nothing is absorbed between the two.", "The transition across r²SCAN+U+rVV10's least direct gap, at the zone-boundary point k = (0, 0, 1), is forbidden or nearly so: its Kane energy 2|p|²/m is under 0.01 eV. The first transition at that point whose mean Kane energy is 1 eV or more lies 2.04 eV higher.", "Direct absorption that is under 1 per μm, but can still matter in a thick piece, begins at the least direct gap of 2.98 eV.", "Some polarisation reaches 1 per μm at 3.16 eV, but from 3.26 to 4.93 eV none does, and only at 4.99 eV do they all. By axis, it is first reached at 3.16 eV across c and 4.99 eV along c. In between, the strongest absorption falls back to 0.06 per μm, at 3.43 eV.", "Up to 10 eV, the mean ε₂, smoothed by 0.1 eV, has peaks of 5.7 at 7.6 eV and 5.2 at 8.7 eV.", "Sunlight (AM1.5G) offers 2.9 mA/cm² above the band gap of 2.83 eV, of which a film 500 nm thick on a mirror, with no reflection at its front, absorbs 0.3 by direct transitions. With only the radiative loss of a perfect absorber with that gap, a film's efficiency would be 0.7%.", "A weaker band lies below the main absorption, and the onset at 1 per μm may be either's.", "The remaining notes are on the crystal's structure and ground state.", "The crystal's strongest bonds, judged by their lengths, formed layers before its relaxation, and now form a three-dimensional network.", "The magnetic order is undecided, since the lowest states are too close to rank with confidence.", "The gap depends on the order: in r²SCAN+U+rVV10 and on the same k-points, another state, with opposed spins and no net moment, has a gap that is 0.12 eV wider.", "The gap in r²SCAN+U+rVV10 may be too narrow, but a U on Mo or W can also open a gap in a crystal that is really a metal."]}, "run_times": {"this_property": ["HSE06 single point with band energies, 2 runs (9 atoms, 75 k-points, bands at 5 k-points, spin-polarised): 31 to 36 s each on 16 vCPUs (AMD EPYC).", "PBEsol+U single point, 2 runs (9 atoms, 16 k-points, spin-polarised): 5 to 6 s each on 4 vCPUs (AMD EPYC).", "PBEsol+U search for the lowest filling of the orbitals (9 atoms, 16 k-points, spin-polarised, light settings): 10 s on 4 vCPUs (AMD EPYC).", "r²SCAN+U+rVV10 single point with independent-particle optics (9 atoms, 432 k-points, 79 bands, k·p interpolation between the k-points, spin-polarised): 29 s on 16 vCPUs (AMD EPYC).", "r²SCAN+U+rVV10 single point with independent-particle optics (9 atoms, 432 k-points, 1 k-point for the optics, 21 empty bands, spin-polarised): 20 s on 16 vCPUs (AMD EPYC).", "Together these used 32 vCPU-minutes."]}}